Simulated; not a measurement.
{"formula": "KCuPuCl6", "space_group": "P-1", "property": "relaxed structure and formation energy", "method": {"name": "r²SCAN+U+rVV10 (U = 3 eV on Cu)", "program": "dft", "known_error": "On oxides, oxysalts and halides of mono- and divalent Cu in our tests, each left out of the fit of its elements' energies, it missed measured formation enthalpies by 0.02 eV per atom on average."}, "notes": ["A learned potential took the relaxation's first steps, and DFT finished it. No distortion of lower symmetry was looked for, except any that an order of spins or orbitals brings, so the crystal may be unstable against one.", "The values with spin–orbit coupling rest on a further run, with no atom moved and the spins started along c. All the others leave it out. With Pa to Cm we haven't tested the coupling's effect on the formation energy against measurement, and it can differ much between functionals and between programs.", "The hull is built from a list of measured and predicted phases of these elements, in the same method. Most of those were relaxed by a learned potential and then loosely by DFT, which in a few left the potential's cell as it was.", "The energies of the metals with a U, and of O₂, F₂ and Cl₂, each have a shift that is fitted to measured formation enthalpies.", "The density takes Pu's mass number as 244.", "The states at the Fermi level are averaged over about 0.1 eV.", "A label such as K1 counts that element's sites, in the structure's order.", "Our list of phases has no other structure of this formula, so none was compared.", "A partly filled 5f shell has several states in r²SCAN, and a calculation can end in one that is up to 0.1 eV per atom above the lowest, with another gap and another ranking of the magnetic orders. An order of the 5f electrons can distort a crystal far more here than it really does: in our tests it strained a cubic one by 3.5%.", "The moments on plutonium are the spins alone, without the orbital moment, which opposes the spin and is usually as large or larger. The real moments on plutonium, and their order, may be quite different, or they may vanish. With five 5f electrons plutonium's real moment is about 1 μB at most, and with six it is zero, so a larger spin here doesn't mean a larger real moment.", "Plutonium has no stable isotope, so this crystal is radioactive.", "r²SCAN+U+rVV10 can choose the wrong magnetic order, or give one to a crystal that really has none."], "caution": "Some of these results are doubtful; see the notes after them.", "structure": {"cell": {"a": 6.483, "b": 6.513, "c": 13.464, "alpha": 90.87, "beta": 91.43, "gamma": 116.16}, "sites": [["K", "1a", 0, 0, 0], ["K", "1b", 0, 0, 0.5], ["Cu", "2i", 0.3308, 0.672, 0.2493], ["Pu", "2i", 0.3411, 0.6605, 0.7503], ["Cl", "2i", 0.0001, 0.6514, 0.1515], ["Cl", "2i", 0.0041, 0.3797, 0.367], ["Cl", "2i", 0.3458, 0.9986, 0.3479], ["Cl", "2i", 0.3527, 0.3929, 0.1335], ["Cl", "2i", 0.3779, 0.0021, 0.8664], ["Cl", "2i", 0.3885, 0.3513, 0.6361]], "relaxed_in": "r²SCAN+U+rVV10 (U = 3 eV on Cu)", "before_relaxation": {"source": "a calculated one from the Alexandria database", "space_group": "P-31c", "cell": {"a": 6.679, "c": 14.093}, "sites": [["K", "2b", 0, 0, 0], ["Cu", "2c", "1/3", "2/3", 0.25], ["Pu", "2d", "2/3", "1/3", 0.25], ["Cl", "12i", 0.0134, 0.3715, 0.1453]]}}, "values": {"formation_energy_eV_per_atom": -1.795, "energy_above_hull_meV_per_atom": 58, "band_gap_eV": 0.0, "states_at_fermi_level_per_eV_per_atom": 0.55, "unenhanced_sommerfeld_coefficient_mJ_per_K2_per_mol_of_atoms": 1.29, "density_g_per_cm3": 3.64, "volume_Å3_per_atom": 28.33, "magnetic_order": "ferromagnetic", "kind_of_order_is_decided_in_this_method": false, "net_moment_μB_per_formula_unit": 4.0, "formation_energy_with_spin_orbit_eV_per_atom": -1.801, "band_gap_with_spin_orbit_eV": 0.0, "states_at_fermi_level_with_spin_orbit_per_eV_per_atom": 0.56, "dimensions_of_bonding": 3, "is_polar": false, "nearest_neighbours_Å": {"Cu–Cl": 2.41, "Pu–Cl": 2.62, "K–Cl": 3.07}, "neighbours": {"K1 and K2": "6 Cl at 3.07 to 3.08 Å [KCl₆ octahedron, angles 81 to 99°]", "Cu": "6 Cl at 2.41 to 2.71 Å [CuCl₆ octahedron, uneven bonds, angles 83 to 99°]", "Pu": "6 Cl (2 at 2.62, 2 at 2.64 and 2 at 2.65 Å) [PuCl₆ octahedron, angles 81 to 100°]", "Cl1, Cl2, Cl3, Cl4 and Cl5": "1 Cu at 2.43 to 2.71 Å, 1 Pu at 2.62 to 2.65 Å and 1 K at 3.07 to 3.08 Å", "Cl6": "1 Cu at 2.41 Å, 1 Pu at 2.64 Å and 1 K at 3.08 Å"}, "shortest_distances_of_other_pairs_Å": {"Cu–Pu": 3.64}, "lowest_mixture_of_other_formulas": [{"formula": "K2PuCl5", "space_group": "Pnma", "share_of_atoms": 0.444, "formation_energy_eV_per_atom": -2.389, "structure_is_from": "the Materials Project"}, {"formula": "CuCl2", "space_group": "C2/m", "share_of_atoms": 0.333, "formation_energy_eV_per_atom": -0.754, "structure_is_from": "the Materials Project"}, {"formula": "PuCl3", "space_group": "P6_3/m", "share_of_atoms": 0.222, "formation_energy_eV_per_atom": -2.43, "structure_is_from": "the Materials Project"}], "energy_above_that_mixture_meV_per_atom": 58}, "notes_on_the_results": {"notes": ["The crystal's structure is within 0.1 Å of space group C2/c.", "The crystal's relaxation began in space group P-31c with 18 atoms in the primitive cell, and didn't keep that symmetry.", "Through its 6 Cl, Cu shares edges with 3 Pu. Through its 6 Cl, Pu shares edges with 3 Cu. That count leaves out K.", "The formation energy is relative to bcc K, Cu's fitted energy, distorted δ-Pu (not its usual form, antiferromagnetic in r²SCAN+rVV10, unlike the real metal) and Cl₂'s fitted energy.", "The magnetic order is undecided, since the lowest states are too close to rank with confidence.", "Occupations of the d shells' natural orbitals, out of 1 for each spin, with U = 3 eV on Cu: Cu, majority 1.00 × 3, 0.99 × 2 and minority 1.00 × 2, 0.99 × 2, 0.77.", "The electrons with a U may settle in several states, and this is the lowest that a search found in this cell.", "Any gap is under 0.05 eV. Its Fermi level lies about 0.2 eV above a gap of about 0.6 eV, with 2 electrons between them for every 18 atoms, and about 0.2 eV below a gap of about 0.3 eV, with 2 holes between them for every 18 atoms. r²SCAN puts the filled 5f levels of plutonium too high and the empty ones too low, which can close a gap, and then makes its magnetic order unreliable.", "The crystal comes out as a metal with its U, which suits insulators: a U favours moments, and an order of charges or orbitals that would open a gap can be missed."]}, "run_times": {"relaxation_and_ground_state": ["The learned potential PET-OMat, first guess at the structure, which DFT may not use (18 atoms): 7 s on 4 vCPUs (AMD EPYC).", "r²SCAN+U+rVV10 single point, 3 runs (18 atoms, 32 k-points, spin-polarised): from 94 s to 4.6 min (both of those: light settings) on 4 vCPUs (Intel Xeon), summing to 10 min.", "r²SCAN+U+rVV10 single point, 29 runs (spin-polarised): from 68 s (18 atoms, 108 k-points) to 14 min (36 atoms, 16 k-points, light settings) on 16 vCPUs (Intel Xeon), summing to 96 min.", "r²SCAN+U+rVV10 single point, 3 runs (36 atoms, 96 k-points, spin-polarised): 5.3 to 23 min each on 32 vCPUs (Intel Xeon), summing to 38 min.", "r²SCAN+U+rVV10 relaxation, 5 runs (spin-polarised): from 3.4 min (18 atoms, 48 k-points, 7 steps) to 55 min (36 atoms, 24 k-points, 18 steps) on 16 vCPUs (Intel Xeon), summing to 1.7 h.", "r²SCAN+U+rVV10 relaxation (18 atoms, 96 k-points, spin-polarised, 21 steps): 90 min on 32 vCPUs (Intel Xeon).", "r²SCAN+U+rVV10 search for the lowest filling of the orbitals (18 atoms, 9 k-points, spin-polarised, light settings): 13 min on 4 vCPUs (Intel Xeon).", "r²SCAN+U+rVV10 search for the lowest filling of the orbitals (36 atoms, 4 k-points, spin-polarised, light settings): 2.6 min on 16 vCPUs (Intel Xeon).", "r²SCAN+U+rVV10 relaxation, with its SCF unconverged (18 atoms, 96 k-points, spin-polarised): 8.5 min on 16 vCPUs (Intel Xeon).", "r²SCAN+U+rVV10 single point with band energies, 2 runs (18 atoms, 192 k-points, spin-polarised): 8.4 min (bands at 274 k-points) and 11 min (bands at 89 k-points) on 16 vCPUs (Intel Xeon).", "r²SCAN+U+rVV10 single point with density of states (18 atoms, 50 k-points, 400-point k-mesh for the density of states, spin-polarised): 3.1 min on 16 vCPUs (Intel Xeon).", "r²SCAN+U+rVV10+SOC single point with density of states (18 atoms, 50 k-points, 400-point k-mesh for the density of states): 1.7 h on 16 vCPUs (Intel Xeon).", "Together these used 159 vCPU-hours."]}}